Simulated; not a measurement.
{"formula": "CuVO3", "space_group": "Im-3", "property": "relaxed structure and formation energy", "method": {"name": "r²SCAN", "program": "dft", "known_error": "On oxides and halides in our tests, it missed measured formation enthalpies by 0.07 eV per atom and volumes by 1% on average."}, "notes": ["A learned potential took the relaxation's first steps, and DFT finished it. No distortion of lower symmetry was looked for, except any that an order of spins or orbitals brings, so the crystal may be unstable against one.", "The hull is built from a list of measured and predicted phases of these elements, in the same method. Most of those were relaxed by a learned potential and then loosely by DFT, which in a few left the potential's cell as it was.", "In our tests the cohesive energies of 22 transition metals missed by 0.4 eV per atom on average, and a compound carries its elements' errors in proportion.", "The states at the Fermi level are averaged over about 0.1 eV.", "A label such as Cu1 counts that element's sites, in the structure's order.", "The formation energy is relative to fcc Cu, bcc V and O₂ molecules.", "A real form can lie above another if it is made at high pressure or temperature. DFT can also misrank two forms, as r²SCAN puts rutile above anatase, and hcp Co above bcc.", "r²SCAN binds monovalent Cu in oxides too weakly against divalent Cu and the metal, by about 0.1 eV for each Cu atom in our test against measurement. So it makes Cu₂O unstable against CuO and Cu, though the real one is stable.", "Without a U, r²SCAN can turn an insulating oxide or halide with moments into a metal.", "r²SCAN can give a metal moments that are too large, or that the real one lacks, and can choose the wrong order."], "values": {"formation_energy_eV_per_atom": -1.841, "energy_above_hull_meV_per_atom": 75, "cohesive_energy_eV_per_atom": 5.26, "band_gap_eV": 0.0, "states_at_fermi_level_per_eV_per_atom": 0.27, "unenhanced_sommerfeld_coefficient_mJ_per_K2_per_mol_of_atoms": 0.63, "density_g_per_cm3": 5.74, "volume_Å3_per_atom": 9.4, "magnetic_order": "ferrimagnetic", "kind_of_order_is_decided_in_this_method": true, "net_moment_μB_per_formula_unit": 0.0, "dimensions_of_bonding": 3, "is_polar": false, "nearest_neighbours_Å": {"V–O": 1.9, "Cu–O": 1.95}, "neighbours": {"Cu1": "12 O at 2.56 Å [CuO₁₂ icosahedron]", "Cu2": "8 O (4 at 1.95 and 4 at 2.69 Å) [CuO₄ square, angles 86 to 94°; 4 more O at 3.15 Å]", "V": "6 O at 1.90 Å [VO₆ octahedron]", "O": "2 V at 1.90 Å and 3 Cu (1 at 1.95, 1 at 2.56 and 1 at 2.69 Å)"}, "shortest_distances_of_other_pairs_Å": {"Cu–V": 3.13, "Cu–Cu": 3.61, "V–V": 3.61}, "lowest_mixture_of_other_formulas": [{"formula": "Cu2V2O7", "space_group": "C2/c", "share_of_atoms": 0.688, "formation_energy_eV_per_atom": -1.888, "structure_is_from": "the Materials Project"}, {"formula": "V6O13", "space_group": "C2/m", "share_of_atoms": 0.237, "formation_energy_eV_per_atom": -2.591, "structure_is_from": "the Materials Project"}, {"formula": "Cu", "share_of_atoms": 0.075}], "energy_above_that_mixture_meV_per_atom": 72}, "structure": {"cell": {"a": 7.217}, "sites": [["Cu", "2a", 0, 0, 0], ["Cu", "6b", 0, 0.5, 0.5], ["V", "8c", 0.25, 0.25, 0.25], ["O", "24g", 0, 0.1847, 0.3023]], "relaxed_in": "r²SCAN", "before_relaxation": {"source": "a calculated one from the Materials Project", "space_group": "Im-3", "cell": {"a": 7.33}, "sites": [["Cu", "2a", 0, 0, 0], ["Cu", "6b", 0, 0.5, 0.5], ["V", "8c", 0.25, 0.25, 0.25], ["O", "24g", 0, 0.181, 0.3031]]}}, "notes_on_the_results": {"notes": ["The crystal lies 75 meV per atom above another structure of this formula, one from the Materials Project in space group R-3. That structure has a formation energy of −1.917 eV per atom and 9.9 Å³ per atom, and is listed with 10 atoms in its primitive cell. On its own mesh of k-points, that structure's gap is 0.7 eV in r²SCAN (a full calculation, which looks between those k-points, may find it up to 1 eV narrower, or closed). The Materials Project or the COD lists a sample in that space group.", "The relaxed crystal is itself among the listed phases, one from the Materials Project, and the Materials Project or the COD lists a sample in its space group.", "It has no gap, as the valence and conduction bands overlap, by at least 0.47 eV."]}, "run_times": {"relaxation_and_ground_state": ["r²SCAN single point, 6 runs (20 atoms): from 8 s (6×6×6 k-mesh, light settings) to 3.2 min (6×6×6 k-mesh, spin-polarised, light settings) on 4 vCPUs (AMD EPYC), summing to 7.3 min.", "r²SCAN single point, 9 runs (spin-polarised): from 24 s (20 atoms, 8×8×8 k-mesh) to 3.0 min (20 atoms, 6×6×6 k-mesh, light settings) on 16 vCPUs (AMD EPYC), summing to 14 min.", "r²SCAN relaxation (20 atoms, 6×6×6 k-mesh, spin-polarised, 6 steps): 80 s on 16 vCPUs (Intel Xeon).", "r²SCAN single point with band energies, 5 runs (20 atoms, 8×8×8 k-mesh, spin-polarised): from 21 s (bands at 2 k-points) to 60 s (bands at 90 k-points) on 16 vCPUs, summing to 3.0 min.", "Together these used 5.3 vCPU-hours."]}}